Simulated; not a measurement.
{"formula": "V3S", "space_group": "P4_2/nbc", "property": "electric field gradients and quadrupole couplings", "method": {"name": "r²SCAN", "program": "dft", "known_error": "In our tests on 74 crystals, 83 quadrupole couplings of various elements lay typically 10% from the measured ones, and within 25% four times in five, though small ones can be far off."}, "notes": ["The gradients are for atoms at rest. Vzz is the tensor's principal value of largest size. A coupling is the size of eQVzz/h, for the isotope's tabulated quadrupole moment Q (Stone, IAEA, INDC(NDS)-0833, 2021). A site's number counts its element's sites in the structure's order."], "caution": "Some of these results are doubtful; see the notes after them.", "values": {"sites": {"V1": {"Vzz_1e21_V_per_m2": 3.85, "asymmetry": 0.97, "isotope": "51V", "quadrupole_coupling_size_MHz": 4.84, "highest_NQR_line_MHz": 0.932}, "V2": {"Vzz_1e21_V_per_m2": -4.58, "asymmetry": 0.28, "Vzz_axis": "at 74° to its shortest bond (to S)", "isotope": "51V", "quadrupole_coupling_size_MHz": 5.76, "highest_NQR_line_MHz": 1.22}, "V3": {"Vzz_1e21_V_per_m2": 3.25, "asymmetry": 0.02, "Vzz_axis": "at 21° to its shortest bond (to S)", "isotope": "51V", "quadrupole_coupling_size_MHz": 4.08, "highest_NQR_line_MHz": 0.875}, "S": {"Vzz_1e21_V_per_m2": 2.09, "asymmetry": 0.58, "isotope": "33S", "quadrupole_coupling_size_MHz": 3.5, "highest_NQR_line_MHz": 1.85}}}, "structure": {"origin_choice": 2, "cell": {"a": 9.274, "c": 4.626}, "sites": [["V", "8h", 0.6027, 0.25, 0], ["V", "8j", 0.047, 0.047, 0.25], ["V", "8j", 0.6603, 0.6603, 0.25], ["S", "8i", 0.5409, 0.25, 0.5]], "relaxed_in": "r²SCAN", "starting_structure": "a guess, made by putting other elements into another crystal's structure, and relaxing or resizing it with learned potentials"}, "ground_state": {"method": "r²SCAN", "program": "dft", "energy_above_hull_meV_per_atom": 32, "magnetic_order": "none"}, "notes_on_the_results": {"notes": ["By Löwdin's projections, V1's d orbitals hold 4.21 electrons, and dxy + dx²−y² − (dxz + dyz)/2 − dz² is +0.17, with z along the axis of Vzz; V2's d orbitals hold 4.09 electrons, and dxy + dx²−y² − (dxz + dyz)/2 − dz² is −0.13, with z along the axis of Vzz; V3's d orbitals hold 4.07 electrons, and dxy + dx²−y² − (dxz + dyz)/2 − dz² is +0.12, with z along the axis of Vzz. These counts move charge from anions to cations, so they compare only between sites with like neighbours, and to about 0.03 electron. A positive imbalance makes Vzz more positive, but uneven p orbitals, which aren't counted, often outweigh it.", "At S, a coarser mesh of k-points may change the gradient by up to a quarter, or by 0.04 × 10²¹ V/m² where it is small.", "Where the asymmetry is near 1, Vzz's sign and axis say little.", "The remaining notes are on the crystal's structure and ground state.", "The crystal's relaxation began in space group P4_2/n with 32 atoms in the primitive cell, and ended within 0.03 Å of the higher symmetry of space group P4_2/nbc."]}, "run_times": {"this_property": ["r²SCAN single point with electric field gradients, 2 runs (32 atoms): 15 s (160 k-points) and 31 s (252 k-points) on 16 vCPUs (Intel Xeon).", "r²SCAN single point (32 atoms, 216 k-points): 59 s on 16 vCPUs (Intel Xeon).", "Together these used 28 vCPU-minutes."]}}